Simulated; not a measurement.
{"formula": "Zn2Sc2O5", "space_group": "R3m", "property": "electronic permittivity and Born charges", "method": {"name": "HSE06 perturbation theory, with the ions held, on the structure from r²SCAN", "program": "dft", "known_error": "In our tests of HSE06 on 19 crystals without moments, the electronic permittivity was typically 2% from the measured one, and at worst 35% too low."}, "notes": ["The indices and the reflectance, at normal incidence, hold well below the gap and above the vibrations, and the polarisability is by Clausius and Mossotti's relation. A single permittivity is a mean over directions, and the single index and the reflectance follow from the mean electronic permittivity. The principal indices are listed lowest first, and the birefringence is their spread.", "Tensors have x along a and y in the plane of a and b, and a Born tensor is that of the atom at its site's listed position, with a row for each direction of the field. An element's sites are numbered in the structure's order.", "The structure's stability wasn't tested in HSE06.", "The remaining notes are on the crystal's structure and ground state.", "The gap in r²SCAN is typically 20 to 30% too narrow, by our tests."], "caution": "Some of these results are doubtful; see the notes after them.", "values": {"electronic_permittivity": 3.76, "refractive_index": 1.94, "principal_refractive_indices": [1.91, 1.954, 1.954], "birefringence": 0.044, "reflectance_below_the_gap": 0.102, "electronic_polarisability_Å3_per_formula_unit": 12.6, "electronic_permittivity_tensor": [[3.82, 0, 0], [0, 3.82, 0], [0, 0, 3.65]], "born_charges_e": [{"site": "Zn1", "mean": 2.16, "tensor": [[2.07, 0, 0], [0, 2.07, 0], [0, 0, 2.32]]}, {"site": "Zn2", "mean": 2.15, "tensor": [[2.08, 0, 0], [0, 2.08, 0], [0, 0, 2.31]]}, {"site": "Sc1", "mean": 3.59, "tensor": [[3.46, 0, 0], [0, 3.46, 0], [0, 0, 3.84]]}, {"site": "Sc2", "mean": 3.71, "tensor": [[4.19, 0, 0], [0, 4.19, 0], [0, 0, 2.76]]}, {"site": "O1", "mean": -2.43, "tensor": [[-2.83, 0, 0], [0, -2.83, 0], [0, 0, -1.62]]}, {"site": "O2", "mean": -2.38, "tensor": [[-2.4, 0, 0], [0, -2.4, 0], [0, 0, -2.35]]}, {"site": "O3", "mean": -2.22, "tensor": [[-2.11, 0, 0], [0, -2.11, 0], [0, 0, -2.44]]}, {"site": "O4", "mean": -2.21, "tensor": [[-2.1, 0, 0], [0, -2.1, 0], [0, 0, -2.45]]}, {"site": "O5", "mean": -2.37, "tensor": [[-2.37, 0, 0], [0, -2.37, 0], [0, 0, -2.36]]}]}, "structure": {"cell": {"a": 3.341, "c": 34.065}, "sites": [["Zn", "3a", 0, 0, 0], ["Zn", "3a", 0, 0, 0.1607], ["Sc", "3a", 0, 0, 0.4138], ["Sc", "3a", 0, 0, 0.5801], ["O", "3a", 0, 0, 0.0808], ["O", "3a", 0, 0, 0.2181], ["O", "3a", 0, 0, 0.3516], ["O", "3a", 0, 0, 0.4765], ["O", "3a", 0, 0, 0.9427]], "relaxed_in": "r²SCAN", "starting_structure": "a calculated one from the Alexandria database"}, "ground_state": {"method": "r²SCAN", "program": "dft", "energy_above_hull_meV_per_atom": 106, "magnetic_order": "none"}, "notes_on_the_results": {"notes": ["Those differ slightly, which adds to the error of any difference between the runs, and can by itself fail a check.", "The field's first k-mesh was too coarse, so HSE06's response is from a finer one."]}, "run_times": {"this_property": ["HSE06 single point (9 atoms, 25 k-points): 7 s on 16 vCPUs (AMD EPYC).", "HSE06 DFPT permittivity and Born charges with their ground state (9 atoms, 25 k-points): 2.1 min on 16 vCPUs (AMD EPYC).", "HSE06 DFPT permittivity and Born charges with their ground state (9 atoms, 98 k-points, further k-points of its own for the field's response): 47 s on 16 vCPUs (AMD EPYC).", "Together these used 47 vCPU-minutes."]}}